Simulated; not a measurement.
{"formula": "HfAl4C4", "space_group": "P-3m1", "property": "core-level shift in X-ray photoemission", "of": {"line": "C 1s", "reference": "graphite, in space group 194"}, "method": {"name": "r²SCAN without spin–orbit coupling, with a core electron lifted to the Fermi level on one atom in a supercell of 162 atoms, and the valence electrons relaxed (ΔSCF). Our own script subtracts the reference crystal's result", "program": "VASP 6.6.1", "known_error": "In our tests on 43 lines of metals it missed the measured shifts by 0.3 eV on average, and Pd's and Pt's in intermetallics were about 0.6 too high."}, "notes": ["The sites of C are numbered as the structure lists them, and a value without a site is the mean over its atoms.", "A positive shift is a higher binding energy than the reference's. The initial-state part is from the level's depth in the ground state, and the screening part is positive where the hole is screened less well than in the reference. Satellites, vibrations and surfaces are left out.", "The level's depth is from the crystal's own cell, and the screening part from two runs of the supercell with the same settings, with the hole and without. There the hole's atom is a species of its own, and the others may have softer PAW files.", "The reference was calculated at its measured structure."], "values": {"binding_energy_from_the_fermi_level_eV": 281.24, "binding_energy_shift_eV": -3.16, "initial_state_part_eV": -2.32, "screening_part_eV": -0.84, "binding_energy_from_the_fermi_level_by_site_eV": {"C1": 281.67, "C2": 282.47, "C3": 280.49, "C4": 280.59, "C5": 281.82}, "binding_energy_shift_by_site_eV": {"C1": -2.73, "C2": -1.93, "C3": -3.91, "C4": -3.81, "C5": -2.58}, "initial_state_part_by_site_eV": {"C1": -1.54, "C2": -1.16, "C3": -3.25, "C4": -3.23, "C5": -1.44}, "screening_part_by_site_eV": {"C1": -1.19, "C2": -0.78, "C3": -0.67, "C4": -0.58, "C5": -1.14}, "counted_from": "the Fermi level", "reference_counted_from": "the Fermi level"}, "structure": {"cell": {"a": 3.326, "c": 21.924}, "sites": [["Hf", "2d", "1/3", "2/3", 0.0608], ["Al", "2c", 0, 0, 0.165], ["Al", "2c", 0, 0, 0.3514], ["Al", "2d", "1/3", "2/3", 0.5454], ["Al", "2d", "1/3", "2/3", 0.7322], ["C", "1a", 0, 0, 0], ["C", "1b", 0, 0, 0.5], ["C", "2c", 0, 0, 0.2531], ["C", "2d", "1/3", "2/3", 0.6328], ["C", "2d", "1/3", "2/3", 0.8768]], "relaxed_in": "r²SCAN", "starting_structure": "a calculated one from the Materials Cloud three-dimensional crystals database, as copied in the data set Massive Atomic Diversity"}, "ground_state": {"method": "r²SCAN", "program": "our DFT code", "energy_above_hull_meV_per_atom": 12, "magnetic_order": "none"}, "run_times": {"this_property": ["VASP, r²SCAN ground state with its core levels, 2 runs: 23 s (4 atoms, 7,290 k-points) and 12 min (18 atoms, 450 k-points) on 16 vCPUs (AMD EPYC).", "VASP, r²SCAN ΔSCF core-level binding energy from a ground state and a core-hole run, 6 runs: from 6.3 min (96 atoms, 48 k-points) to 3.3 h (162 atoms, 36 k-points) on 16 vCPUs, summing to 12 h.", "Together these used 190 vCPU-hours.", "Its runs, timed or not, include those on its reference."]}}